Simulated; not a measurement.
{"material": "amorphous SiO₂/largely crystalline HfO₂ with an oxide layer of Gd, at 10.9×10¹⁴ cations/cm²", "family": "thinner and thicker dipole layers between amorphous silica and largely crystalline hafnia", "design": {"dopant": "Gd", "codopant": null, "share": 50, "cations": 12}, "added_cations_1e14_per_cm2": {"Gd": 10.88}, "method": "Learned potentials made this structure. NEP89 quenched the two films, and PET-MAD relaxed them, and then, with every mass set to 25 u, melted the middle of the stack at 5000 K, held it at 3200 K for 4.5 ps, cooled it to 1400 K in 9 ps and then to 100 K, and relaxed it. r²SCAN in VASP at 420 eV (PAW, Γ point, dipole correction) then relaxed it for up to 12 steps, towards 0.12 eV/Å. Atoms tagged 0 stayed where the potentials put them, and those tagged 2 moved as one body. A threshold shift is the vacuum step of a blank, which is the same stack with a layer of HfO₂, less this stack's. The learned potential is poor for open 4f shells, so it melted Y in place of Gd, and only the DFT relaxation tells the two apart. There Gd is trivalent, with its 4f electrons held in the core, so their levels are left out of the gap. Our DFT code has no PAW file of Eu, Gd or Yb with 4f in the core, so VASP calculated these cells. The undoped ones are our DFT code's. The blank's layer has as many cations as this one. What HSE06 adds to the blank is taken from a blank with eight. No cell was tested for whether bonds still join the silica to the hafnia.", "check_against_measurements": "At this dose the method failed its check. With La, Al and Y, mean shifts from the blank were 0.37 V off, where predicting no shift gives 0.29, though the three came out in the measured order. From the stack with no layer, which wasn't the check's zero, they were 0.20 V off. The measured values were interpolated or scaled from other doses, and the other elements and quantities are unchecked at this one. Measured with Gd alone, in other stacks: about −0.35 V from a cap of unknown dose, though +0.11 V without the gate's silicon overlayer (Caraveo-Frescas et al., Applied Physics Letters, 2012).", "limits": "There is no silicon channel, gate metal or fixed charge, and the layer was put at the interface by hand. The potentials have no explicit long-range electrostatics. PET-MAD's energies favour large dipoles more than r²SCAN's do, so it probably exaggerates differences between layers. The slab's free faces can set its gap. The melt's height is fixed by an assumed volume for each oxide, which the added thickness mostly repeats.", "note": "This is one small glass. Its step scatters from glass to glass by 0.6 to 1.2 V, depending on the layer, so only the mean of many is a prediction. A state's shares are of its weight inside VASP's PAW spheres, and another division would give other shares.", "zero_of_the_shifts": "The blank only adds HfO₂ to HfO₂, which should shift nothing, yet its vacuum step lies 0.41 ± 0.05 V from that of the stack with no layer, for an unknown cause. So the zero of these shifts is unsure by about that much, and those from the blank were mostly more negative than the measured ones.", "threshold_shift_of_all_cells_V": {"mean": -0.701, "standard_error": 0.078, "cells": 128, "mean_from_the_stack_with_no_layer": -0.291}, "r2SCAN": {"vacuum_step_hafnia_less_silica_eV": -1.666, "slab_gap_eV": 3.798, "highest_filled_state_shares": {"Si": 0.0, "O": 0.95, "Hf": 0.03, "Gd": 0.02}, "lowest_empty_state_shares": {"Si": 0.0, "O": 0.15, "Hf": 0.85, "Gd": 0.0}, "threshold_shift_V": 0.213, "largest_force_left_eV_per_angstrom": 0.128, "dopants": {"Gd": {"effective_coordination_number": 5.8, "oxygen_bond_angstrom": 2.312, "share_of_its_oxygens_on_Si": 0.47, "share_of_its_oxygens_on_Hf": 0.64}}, "Si_O_Si_bridges": 38, "oxygens_on_one_Si": 20, "O_O_bonds": 0}, "structure_from_the_learned_potentials": {"cell_angstrom": [10.5, 10.5, 31.0], "elements": "Si O O O O Si O Si O O O O O O O O Si O O O O Si Si O Si Si Si Si O O O O O O O O O Si O O O Si Si O O O Si O Si Si Si Si O O Si O O O O O O O Si Si O O Si Si O Si O O O O O O O Hf O O O O O O Hf Hf Hf Hf Hf Hf Hf O O Hf Hf Hf Hf Hf Hf Hf Hf Hf Hf O O O O O Hf O O O Hf O O Hf O O O O O O O O O O O O O Hf O O Hf O O O O O Hf O O O O O O O O O Gd Gd O O Gd O O O O Gd O O Gd O Gd Gd Gd O Gd Gd O O O O Gd Gd", "tags": "000001100110010111111111100010001000000110111110011101001001010011111110221112121112121112222121111112212212211121221112221222122211222211122112111111111111111111111111111111", "positions_angstrom": [[9.438, 1.567, 7.526], [3.667, 6.087, 7.685], [10.252, 8.343, 5.905], [7.912, 2.169, 7.678], [0.241, 3.894, 8.807], [10.13, 9.241, 12.05], [6.15, 1.491, 14.109], [0.986, 3.529, 7.433], [6.335, 0.138, 7.44], [6.783, 4.976, 10.965], [6.313, 0.359, 11.643], [3.45, 8.221, 9.208], [4.907, 9.695, 5.548], [1.341, 1.966, 10.945], [9.073, 8.654, 8.404], [2.559, 3.887, 12.153], [1.764, 5.281, 12.216], [7.549, 2.569, 11.371], [1.044, 5.6, 10.777], [5.338, 4.607, 14.937], [2.994, 6.3, 12.622], [6.366, 6.54, 10.917], [1.667, 0.221, 18.229], [1.047, 9.122, 12.898], [10.282, 5.013, 9.921], [6.342, 1.71, 7.795], [2.511, 9.424, 8.618], [1.383, 8.343, 6.108], [8.908, 9.238, 13.103], [2.467, 2.821, 7.556], [5.47, 8.047, 7.488], [5.261, 2.635, 6.979], [0.139, 9.473, 15.386], [9.355, 0.16, 6.745], [1.267, 4.969, 6.759], [10.402, 2.577, 6.67], [9.43, 6.233, 9.145], [3.481, 10.419, 5.96], [10.253, 1.352, 8.919], [1.738, 10.217, 9.767], [5.246, 6.543, 9.753], [2.72, 5.62, 6.438], [0.767, 4.872, 15.031], [9.323, 4.404, 11.087], [5.958, 1.786, 9.361], [8.125, 7.934, 15.299], [5.748, 0.243, 13.183], [7.583, 8.795, 6.16], [6.082, 9.27, 6.625], [6.169, 1.829, 10.956], [7.93, 9.257, 14.39], [8.997, 7.676, 9.706], [2.229, 6.995, 5.675], [10.053, 0.114, 11.227], [9.071, 9.065, 6.816], [2.196, 9.582, 5.39], [4.183, 10.294, 12.984], [1.453, 8.596, 7.714], [3.56, 4.339, 5.772], [7.529, 7.56, 10.42], [3.37, 10.364, 7.6], [9.995, 8.086, 10.927], [4.518, 7.212, 8.497], [3.714, 2.834, 6.459], [1.844, 9.168, 17.909], [6.383, 9.31, 13.804], [1.404, 9.706, 14.417], [7.898, 4.086, 11.776], [3.607, 2.598, 14.126], [0.578, 0.834, 10.188], [4.862, 2.54, 11.604], [3.457, 1.497, 5.529], [0.308, 9.824, 23.584], [3.812, 2.05, 23.792], [2.355, 4.656, 15.492], [3.023, 0.855, 18.949], [8.784, 6.638, 18.367], [7.311, 0.578, 25.173], [5.606, 3.839, 21.869], [7.306, 9.824, 23.586], [3.677, 3.277, 19.952], [9.285, 5.866, 21.387], [2.055, 3.397, 21.998], [5.558, 6.984, 25.604], [7.486, 4.562, 21.476], [3.81, 0.576, 25.171], [7.434, 0.007, 17.455], [8.87, 7.455, 20.22], [2.384, 2.558, 15.601], [2.059, 8.415, 24.068], [9.059, 3.168, 24.088], [9.057, 4.542, 25.557], [2.06, 1.728, 25.608], [7.274, 5.25, 18.117], [5.559, 8.414, 24.068], [2.285, 7.391, 19.838], [2.019, 2.147, 20.28], [7.166, 10.206, 21.324], [5.576, 7.572, 19.952], [3.743, 4.605, 21.462], [3.822, 9.925, 21.487], [7.308, 5.834, 25.183], [3.808, 5.835, 25.182], [5.542, 8.626, 21.892], [9.058, 6.983, 25.603], [5.557, 9.789, 25.535], [1.325, 1.162, 16.953], [2.057, 4.542, 25.557], [5.56, 3.166, 24.089], [9.101, 9.61, 17.814], [7.731, 5.06, 16.217], [0.296, 8.018, 19.888], [0.308, 5.834, 25.181], [3.923, 8.791, 19.708], [3.807, 4.574, 23.603], [0.31, 0.578, 25.171], [7.242, 8.818, 19.818], [0.388, 3.289, 19.923], [3.601, 2.87, 17.083], [0.308, 4.576, 23.602], [5.558, 4.543, 25.557], [7.309, 4.576, 23.602], [2.201, 8.532, 21.798], [0.309, 2.053, 23.793], [9.062, 9.787, 25.536], [2.058, 6.984, 25.602], [2.2, 0.693, 21.594], [3.809, 7.298, 23.786], [0.308, 7.297, 23.785], [9.059, 8.413, 24.068], [7.834, 3.89, 19.592], [9.054, 3.354, 21.979], [2.061, 3.167, 24.088], [9.06, 1.726, 25.61], [7.308, 7.297, 23.785], [7.311, 2.052, 23.794], [5.936, 3.716, 17.608], [7.053, 0.985, 19.196], [0.271, 4.553, 21.502], [5.562, 1.727, 25.61], [2.06, 9.789, 25.536], [7.008, 6.249, 20.484], [8.917, 8.649, 21.91], [3.804, 9.823, 23.583], [7.619, 4.382, 13.357], [1.788, 5.7, 20.858], [0.589, 0.676, 19.404], [0.675, 5.238, 13.439], [9.966, 7.828, 16.814], [4.139, 5.1, 16.821], [2.941, 6.715, 18.051], [8.081, 0.051, 15.342], [4.525, 4.328, 12.899], [5.81, 6.791, 12.444], [1.518, 0.848, 14.269], [5.434, 10.173, 17.277], [2.712, 8.958, 15.0], [9.995, 1.119, 15.736], [5.725, 6.602, 18.116], [0.335, 3.257, 15.275], [6.818, 6.259, 14.618], [4.172, 6.348, 20.688], [6.832, 3.098, 15.461], [4.995, 1.926, 18.664], [3.898, 8.547, 16.942], [8.895, 0.671, 21.157], [4.069, 8.038, 13.438], [2.869, 1.616, 12.34], [4.81, 7.226, 15.364], [5.362, 0.669, 21.178], [8.36, 1.876, 17.073], [0.107, 6.013, 15.9], [0.275, 9.871, 21.352], [9.018, 2.026, 19.457]]}, "structure_after_r2SCAN": {"cell_angstrom": [10.5, 10.5, 31.0], "elements": "Si O O O O Si O Si O O O O O O O O Si O O O O Si Si O Si Si Si Si O O O O O O O O O Si O O O Si Si O O O Si O Si Si Si Si O O Si O O O O O O O Si Si O O Si Si O Si O O O O O O O Hf O O O O O O Hf Hf Hf Hf Hf Hf Hf O O Hf Hf Hf Hf Hf Hf Hf Hf Hf Hf O O O O O Hf O O O Hf O O Hf O O O O O O O O O O O O O Hf O O Hf O O O O O Hf O O O O O O O O O Gd Gd O O Gd O O O O Gd O O Gd O Gd Gd Gd O Gd Gd O O O O Gd Gd", "tags": "000001100110010111111111100010001000000110111110011101001001010011111110221112121112121112222121111112212212211121221112221222122211222211122112111111111111111111111111111111", "positions_angstrom": [[9.438, 1.567, 7.526], [3.667, 6.087, 7.685], [10.252, 8.343, 5.905], [7.912, 2.169, 7.678], [0.241, 3.894, 8.807], [10.255, 9.251, 11.99], [6.266, 1.561, 13.995], [0.986, 3.529, 7.433], [6.335, 0.138, 7.44], [6.978, 5.055, 10.866], [6.565, 0.443, 11.569], [3.45, 8.221, 9.208], [4.907, 9.695, 5.548], [1.336, 2.061, 10.902], [9.073, 8.654, 8.404], [2.731, 4.051, 11.875], [1.947, 5.454, 11.94], [7.785, 2.644, 11.16], [1.202, 5.739, 10.516], [5.479, 4.844, 14.75], [3.165, 6.475, 12.315], [6.484, 6.593, 10.822], [1.821, 0.529, 17.875], [1.21, 9.212, 12.77], [10.374, 5.072, 9.864], [6.342, 1.71, 7.795], [2.511, 9.424, 8.618], [1.383, 8.343, 6.108], [9.051, 9.131, 13.055], [2.467, 2.821, 7.556], [5.47, 8.047, 7.488], [5.261, 2.635, 6.979], [0.293, 9.774, 15.191], [9.355, 0.16, 6.745], [1.267, 4.969, 6.759], [10.402, 2.577, 6.67], [9.43, 6.233, 9.145], [3.481, 10.419, 5.96], [10.253, 1.352, 8.919], [1.772, 10.265, 9.764], [5.318, 6.544, 9.711], [2.72, 5.62, 6.438], [0.937, 5.144, 14.753], [9.532, 4.514, 11.135], [5.97, 1.78, 9.342], [8.232, 8.144, 15.377], [5.917, 0.313, 13.071], [7.583, 8.795, 6.16], [6.082, 9.27, 6.625], [6.376, 1.903, 10.885], [8.093, 9.36, 14.338], [9.072, 7.698, 9.69], [2.229, 6.995, 5.675], [10.09, 0.154, 11.233], [9.071, 9.065, 6.816], [2.196, 9.582, 5.39], [4.362, 10.403, 12.773], [1.453, 8.596, 7.714], [3.56, 4.339, 5.772], [7.602, 7.667, 10.39], [3.37, 10.364, 7.6], [10.121, 8.106, 10.86], [4.518, 7.212, 8.497], [3.714, 2.834, 6.459], [1.956, 9.476, 17.543], [6.55, 9.392, 13.714], [1.578, 9.924, 14.231], [8.072, 4.14, 11.684], [3.794, 2.822, 13.875], [0.601, 0.887, 10.185], [5.12, 2.688, 11.52], [3.457, 1.497, 5.529], [0.524, 10.114, 23.199], [4.028, 2.34, 23.408], [2.52, 4.901, 15.222], [3.198, 1.1, 18.588], [9.019, 6.806, 18.068], [7.527, 0.868, 24.788], [5.83, 4.093, 21.514], [7.523, 10.113, 23.201], [3.864, 3.551, 19.586], [9.505, 6.126, 20.983], [2.267, 3.637, 21.638], [5.775, 7.274, 25.219], [7.713, 4.844, 21.119], [4.026, 0.866, 24.787], [7.711, 0.127, 17.269], [9.052, 7.727, 19.833], [2.556, 2.818, 15.316], [2.275, 8.705, 23.684], [9.276, 3.458, 23.704], [9.274, 4.832, 25.173], [2.277, 2.018, 25.223], [7.457, 5.508, 17.84], [5.776, 8.704, 23.684], [2.501, 7.601, 19.602], [2.234, 2.419, 19.929], [7.368, 10.498, 20.906], [5.77, 7.82, 19.645], [3.961, 4.834, 21.108], [4.022, 10.191, 21.116], [7.525, 6.124, 24.798], [4.025, 6.125, 24.798], [5.746, 8.924, 21.53], [9.275, 7.273, 25.219], [5.774, 10.079, 25.151], [1.427, 1.5, 16.641], [2.273, 4.832, 25.172], [5.776, 3.456, 23.704], [9.323, 9.728, 17.822], [7.926, 5.194, 15.986], [0.529, 8.183, 19.532], [0.525, 6.124, 24.797], [4.11, 9.024, 19.356], [4.023, 4.864, 23.219], [0.526, 0.868, 24.787], [7.392, 9.061, 19.451], [0.644, 3.597, 19.566], [3.823, 3.047, 16.742], [0.524, 4.866, 23.217], [5.775, 4.832, 25.172], [7.526, 4.866, 23.218], [2.426, 8.791, 21.457], [0.526, 2.342, 23.408], [9.278, 10.077, 25.152], [2.274, 7.274, 25.217], [2.433, 0.954, 21.231], [4.026, 7.588, 23.402], [0.524, 7.587, 23.4], [9.276, 8.703, 23.684], [8.03, 4.152, 19.272], [9.28, 3.634, 21.614], [2.277, 3.456, 23.704], [9.276, 2.016, 25.226], [7.525, 7.587, 23.401], [7.527, 2.342, 23.409], [6.093, 3.983, 17.412], [7.317, 1.16, 18.986], [0.479, 4.824, 21.139], [5.778, 2.017, 25.226], [2.276, 10.079, 25.152], [7.217, 6.522, 20.153], [9.105, 8.901, 21.529], [4.021, 10.113, 23.199], [7.75, 4.377, 13.255], [2.044, 5.932, 20.6], [0.787, 0.981, 19.084], [0.862, 5.494, 13.161], [10.443, 8.105, 16.758], [4.28, 5.346, 16.612], [3.027, 6.984, 17.789], [8.266, 0.221, 15.176], [4.712, 4.553, 12.672], [5.936, 6.837, 12.34], [1.735, 1.05, 14.001], [5.695, 10.466, 17.099], [2.877, 9.183, 14.836], [10.127, 1.468, 15.314], [5.905, 6.876, 17.823], [0.493, 3.544, 14.965], [7.016, 6.466, 14.454], [4.395, 6.588, 20.382], [6.885, 3.253, 15.28], [5.237, 2.098, 18.391], [4.12, 8.82, 16.745], [9.103, 0.939, 20.868], [4.177, 8.174, 13.256], [3.077, 1.77, 12.09], [4.94, 7.406, 15.19], [5.52, 0.946, 20.766], [8.579, 2.016, 16.877], [0.286, 6.298, 15.607], [0.465, 10.125, 20.96], [9.267, 2.304, 19.122]]}, "run_times": ["melt and quench of 2 cells with the learned potential PET-MAD, 64 runs (174 atoms): 2,160 to 6,438 s each on 4 vCPUs (AMD EPYC, Intel Xeon).", "r²SCAN relaxation in VASP, 128 runs (174 atoms): 1,332 to 7,507 s each on 16 vCPUs (AMD EPYC, Intel Xeon).", "HSE06 single point in VASP, 4 runs (174 atoms): 1,498 to 1,744 s each on 16 vCPUs (AMD EPYC)."]}